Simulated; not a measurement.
{"formula": "YPt10Bi", "space_group": "Pmmm", "property": "orbital make-up of the electronic states", "method": {"name": "r²SCAN, with Löwdin's projections of the states", "program": "our DFT code", "known_error": "In our tests on 61 crystals, our DFT code and VASP agreed within 0.05 eV on a centre and 1 point on a share nine times in ten, but another choice of orbitals often changes a share by 10 to 60% of itself, and typically moves a centre by 0.1 eV, or by 0.3 for an early metal's d and 0.7 for a metal's p."}, "notes": ["Our DFT code projects the states on free atoms' orbitals, made orthogonal by Löwdin's method, and our own script averages over energy, so counts and shares are approximate.", "A shell's centre is the mean energy of the middle 80% of its filled states, over all its element's atoms, and its marks are the means around their 10% and 90% points. Its count includes its share of the bonds, so a formally empty shell has one too.", "Energies are from the Fermi level, and states are counted down to −12 eV, or −17 for Y 4d, Bi 6s and Bi 6p. A shell may have gaps between its marks, so its centre is a mean and needn't be a level. Weight in a distant band can pull a mark far out, and the centre too.", "Densities of states are of both spins, and are converged to about 5%, except beside narrow peaks and in dips. Those at the Fermi level are averaged over about 0.1 eV, so beside a steep edge they take in its tail.", "The rest of the states lies in shells that aren't named, such as most elements' outer s, or in no orbital, as between the atoms. Most metals' empty p shells aren't projected on, so their neighbours' counts and shares take in part of that weight.", "The d shell of Y is wide enough to take in part of the neighbours' states, so its weight in the filled states and at the Fermi level can be too high.", "These states are calculated without spin–orbit coupling, which would split Bi 6p and Pt 5d."], "values": {"filled_shells": {"Y 4d": {"electrons_per_atom": 1.8, "centre_eV": -3.31, "lower_mark_eV": -6.2, "upper_mark_eV": -0.9}, "Pt 5d": {"electrons_per_atom": 9.0, "centre_eV": -3.42, "lower_mark_eV": -6.0, "upper_mark_eV": -1.1}, "Bi 6s": {"electrons_per_atom": 2.0, "centre_eV": -11.16, "lower_mark_eV": -12.2, "upper_mark_eV": -3.8}, "Bi 6p": {"electrons_per_atom": 2.6, "centre_eV": -4.42, "lower_mark_eV": -6.8, "upper_mark_eV": -1.0}}, "states_at_the_fermi_level_per_eV_per_atom": 0.68, "mean_states_per_eV_per_atom_in_ranges_from_the_fermi_level": {"−1.5 to 0 eV": 0.92, "−0.3 to 0 eV": 0.65, "0 to 0.3 eV": 0.74, "0 to 1.5 eV": 0.56}, "shares_at_the_fermi_level_percent": {"Pt 5d": 77, "Bi 6p": 6, "Y 4d": 3, "the rest": 14}, "states_at_the_fermi_level_per_eV_per_atom_of_its_element": {"Y 4d": 0.25, "Pt 5d": 0.62, "Bi 6s": 0.01, "Bi 6p": 0.5}}, "structure": {"cell": {"a": 4.454, "b": 5.321, "c": 9.202}, "sites": [["Y", "1a", 0, 0, 0], ["Pt", "1d", 0.5, 0, 0.5], ["Pt", "1f", 0.5, 0.5, 0], ["Pt", "2q", 0, 0, 0.334], ["Pt", "2r", 0, 0.5, 0.1672], ["Pt", "4v", 0.5, 0.2468, 0.2453], ["Bi", "1g", 0, 0.5, 0.5]], "relaxed_in": "r²SCAN", "starting_structure": "a calculated one from the Alexandria database"}, "ground_state": {"method": "r²SCAN", "program": "our DFT code", "energy_above_hull_meV_per_atom": 48, "magnetic_order": "none"}, "notes_on_the_results": {"notes": ["Within 1.5 eV of the Fermi level the density of states, per eV and atom and averaged over about 0.1 eV, is highest (2.05) at the lower end of that range. Within 1.5 eV of the Fermi level it is lowest (0.31) at the upper end of that range."]}, "run_times": {"this_property": ["Our DFT code, r²SCAN single point with density of states (12 atoms, 224 k-points, 1,365-point k-mesh for the density of states): 61 s on 16 vCPUs (Intel Xeon)."]}}